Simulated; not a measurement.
{"what": "the Si 2p and Ge 2p XPS lines at a defect", "defect": "a vacancy of Si", "place": "4.8 Å into the Si₀.₇₅Ge₀.₂₅ from interface 1, the (001) interface of Si₀.₇₅Ge₀.₂₅ under Si", "stack": "Si₀.₇₅Ge₀.₂₅ on Si(001)", "series": ["XPS lines: the Si vacancy in a stack of Si₀.₇₅Ge₀.₂₅ on Si(001), by its depth at interface 1, the (001) interface of Si₀.₇₅Ge₀.₂₅ under Si"], "model": "The clean cell has 240 atoms and is 12.2 × 12.2 Å in the plane. It repeats 17 Å of Si₀.₇₅Ge₀.₂₅ and 16 Å of Si, with no vacuum. The cell is a coherent (001) superlattice of 17 Å of Si₀.₇₅Ge₀.₂₅ and 16 Å of Si, with Si's r²SCAN lattice constant in the plane (a = 5.444 Å). The Si₀.₇₅Ge₀.₂₅ is compressed by 0.9%. The alloy is quasi-random, with nearly its mean composition in each plane, and its band edges are those of a small cell that was chosen to match larger random ones'. It was built from the ideal lattices, and r²SCAN relaxed its atoms and, with the alloy ordered, its period.", "method": "XPS binding energies by ΔSCF in VASP 6.6.1, with plane waves to 420 eV and PAW potentials, in the screened hybrid HSE06, the meta-GGA r²SCAN and the GGA PBEsol, each self-consistent. A binding energy is the total energy with one core electron taken from one atom, less the ground state's, with the atoms held. The valence electrons relax about the hole. The hole is spherical and has no spin, and the other core electrons are frozen, so there are no multiplets, spin–orbit splittings, satellites or widths. The structures were relaxed beforehand in our DFT code's HSE06. The runs have the one k-point (¼, ¼, ¼). The electron leaves the cell, and the hole's periodic images are removed by this study's own solution of Komsa and Pasquarello's model, with the layers' calculated optical permittivities. That leaves a lone hole at its nearest interface, with the thick layer on each side going on for ever, and with any layer of under 8.5 Å between them as it is. No layer has free carriers. The defect has the lowest form that a search found near its site, from starts that were built by rule or proposed by learned potentials. It's named as it was built, and its bonds show what it became. Only a few of the added and near atoms have a hole. Most near ones were picked for a bond to an added atom or for the largest change of their potential in our DFT code, so they aren't typical. Each charge has the spin that a search for lower electronic states found in our DFT code, and keeps it with the hole. Of the charges that stayed at the defect, those given are up to three that HSE06 has lowest as the Fermi level crosses the gap of Si₀.₇₅Ge₀.₂₅, with the one at its top, and the neutral one of a bare O vacancy. None under −4 was tried, and those over +4 only for some impurities and added protons. The defect's own images are removed by that model too, with static permittivities, and its cell is lined up with the clean stack at the far atoms. The PAW files are Ge_d_GW and Si_GW. VASP's warning from BRMIX comes once, as a charged cell's run starts from neutral atoms' densities, and is harmless there. Where mixing didn't settle, a run went on by direct minimisation, and any error from FEXCP is that first try's.", "known_errors": "Against measurements, this study's HSE06 values (r²SCAN's at metals) were off on average by 0.32 eV (28.4%) in 55 shifts of atoms at interfaces or defects (with the right sign in 50 of the 51 of 0.3 eV or more), 0.33 eV (12.1%) in 16 shifts between layers (with the right sign in 16 of the 16 of 0.3 eV or more) and 0.42 eV (42% of a typical shift of 1 eV) in 38 lines counted from another element's or from a metal's Fermi level. Our marks are 25% with nine right signs in ten for each of the first two groups, and 0.5 eV for the third. By those, the first misses. Without GeO₂'s values, whose miss led us to change Ge's PAW file, the first group was 0.29 eV (26.6%) off, and the first misses. 49 more measured values have no calculated one. A measured peak's assignment to a bonding is itself often inferred, and some were measured on another shell, as Ga's and Ge's 3d. Of the shifts in the first two groups, Si's 36 were 0.20 eV (10.8%) off; Ge's 5 were 0.70 eV (39%) off, too small. As a test of the frozen core, HSE06's shifts between gas molecules were set against all-electron ΔSCF in PySCF: Si 2p was, on average over 5 shifts, 0.26 eV (12%) too large; Ge 2p was, on average over 4 shifts, 0.04 eV (1%) too large. In r²SCAN, a cell of twice the area moved six shifts in three clean stacks by up to 0.04 eV (4% of a shift of 1 eV), and a 4 × 4 mesh of k-points by up to 0.01. A shift between two layers includes this model's interface dipole. Its error can only be judged from the band offsets, which have the functional's own error too. In our DFT code's HSE06 its barrier for holes from Si₀.₇₅Ge₀.₂₅ into Si, as a mean over its interfaces, is 0.04 eV (21%) over the median of 4 laboratories' measurements. Over this study's defects the size checks average 0.02, 0.03 and 0.07 eV at charges 0, ±1 and ±2 (about 9, 3 and 6% of the initial-state changes), though far-reaching forms have none. At ±3 and ±4, where few have one, the correction for the defect's images averages 0.4 eV (25%). No higher charge has one, so those are the least sure. ", "notes": ["In PBEsol the hole on Si77 in charge −1 moves the unpaired electrons among the defect's atoms, which is counted in its screening, though sudden photoemission need not do that.", "The Fermi levels given are this cell's. With the changes of HSE06's energies in a cell of twice the area, another charge is the lowest over 3% of the gap, and charge −1 is never the lowest.", "An unpaired electron splits the lines of the atoms that it lies on, and the values are of the mean.", "No value is given where the hole moves an electron from one of the defect's orbitals to another, which sudden photoemission need not do. That is so in HSE06 and r²SCAN for Si77 in charge −1."], "conventions": "A shift is positive where the binding energy is higher, and counts from a layer's mean line in the clean stack: Si 2p and Ge 2p from that of the Si₀.₇₅Ge₀.₂₅. A mean line is that of the layer's regular inner atoms, with their mean initial state and the mean screening of up to three of them. A shift's initial-state part is that of the core's Kohn–Sham level in the ground state, and its final-state part is the rest, which comes from how the hole is screened. Each binding energy is calculated as a difference from the same line in a gas, and put on an absolute scale by the measured Si 2p at 107.3 eV in SiH₄ (as given in Ozaki, arXiv:1607.05544, 2016). A shift uses no measured value. The valence edge of Si₀.₇₅Ge₀.₂₅ is its bulk's, at the layer's middle in the clean stack, in each functional's own bands, and a crystal's includes spin–orbit coupling. Its distance from this cell's last filled level is our DFT code's, with r²SCAN's for PBEsol. A measurement from the Fermi level is higher by that level's height over the edge. An IAO charge is an atom's charge in our DFT code's intrinsic atomic orbitals, in HSE06, without the hole. Atoms keep their numbers in the clean stack. A depth counts from the plane that divides two layers, which an interface's own atoms can lie on either side of. Interface 1 is the (001) interface of Si₀.₇₅Ge₀.₂₅ under Si. Interface 2 is the (001) interface of Si under Si₀.₇₅Ge₀.₂₅. Added atoms follow the last. A change is an atom's binding energy with the defect, less its own in the clean stack. Places in Å count from the defect's centre, with z across the layers. A size check is what a cell of twice the area, relaxed again, would add to a line's initial-state part, going by the potential at that atom in our DFT code's HSE06. The values don't include it.", "mean_lines_of_the_clean_stack": [{"line": "Si 2p", "layer": "Si₀.₇₅Ge₀.₂₅", "inner_atoms": 60, "of_which_a_hole_counts_in_the_mean": 1, "shift_eV": "the zero", "Si 2p binding energy from the valence edge of Si₀.₇₅Ge₀.₂₅, eV": {"HSE06": 99.37, "r²SCAN": 99.5, "PBEsol": 99.82}, "standard_deviation_of_their_initial_state_shifts_in_PBEsol_eV": 0.05, "slope_of_the_layer's_initial_state_shifts_along_z_in_PBEsol_eV_per_nm": 0.0, "part of the line that is screening by the other layers, in the continuum model, eV": 0.0}, {"line": "Ge 2p", "layer": "Si₀.₇₅Ge₀.₂₅", "inner_atoms": 20, "of_which_a_hole_counts_in_the_mean": 1, "shift_eV": "the zero", "Ge 2p binding energy from the valence edge of Si₀.₇₅Ge₀.₂₅, less that of gaseous GeH₄ from the vacuum, eV": {"HSE06": -7.97, "r²SCAN": -7.83, "PBEsol": -7.58}, "standard_deviation_of_their_initial_state_shifts_in_PBEsol_eV": 0.01, "slope_of_the_layer's_initial_state_shifts_along_z_in_PBEsol_eV_per_nm": 0.0, "part of the line that is screening by the other layers, in the continuum model, eV": 0.0}, {"line": "Si 2p", "layer": "Si", "inner_atoms": 80, "of_which_a_hole_counts_in_the_mean": 1, "shift_eV": {"HSE06": 0.0, "r²SCAN": 0.0, "PBEsol": 0.0}, "Si 2p binding energy from the valence edge of Si₀.₇₅Ge₀.₂₅, eV": {"HSE06": 99.37, "r²SCAN": 99.5, "PBEsol": 99.81}, "standard_deviation_of_their_initial_state_shifts_in_PBEsol_eV": 0.0, "slope_of_the_layer's_initial_state_shifts_along_z_in_PBEsol_eV_per_nm": 0.0, "part of the line that is screening by the other layers, in the continuum model, eV": 0.0}], "the_same_atoms_in_the_clean_stack": [{"atom": "Si77", "place": "6.2 Å into the Si₀.₇₅Ge₀.₂₅ from interface 1", "bonds_angstrom": {"Si66": 2.354, "Si62": 2.354, "Si81": 2.358, "Si87": 2.359}, "iao_charge": 0.0, "Si 2p shift, eV": {"HSE06": -0.01, "r²SCAN": -0.01, "PBEsol": -0.01}, "parts_of_PBEsol's_shift_eV": {"initial_state": -0.03, "final_state": 0.02}}, {"atom": "Ge106", "place": "2.1 Å into the Si₀.₇₅Ge₀.₂₅ from interface 1", "bonds_angstrom": {"Si96": 2.394, "Si117": 2.396, "Si113": 2.399, "Si94": 2.399}, "iao_charge": -0.09, "Ge 2p shift, eV": {"HSE06": 0.03, "r²SCAN": 0.02, "PBEsol": 0.02}, "parts_of_PBEsol's_shift_eV": {"initial_state": 0.01, "final_state": 0.01}}], "with_the_defect": [{"charge": "0", "net_spin_moment_mu_B": 0, "Fermi levels at which our DFT code's HSE06 has it lowest of the charges that stayed at the defect, in eV over the valence edge of Si₀.₇₅Ge₀.₂₅ where that layer comes nearest, in a gap of 0.91 eV": [0.0, 0.61], "place": "4.8 Å into the Si₀.₇₅Ge₀.₂₅ from interface 1", "atoms_with_a_hole": [{"atom": "Si77", "which": "2.1 Å from the defect's centre", "place": "6.3 Å into the Si₀.₇₅Ge₀.₂₅ from interface 1", "bonds_angstrom": {"Si62": 2.353, "Si66": 2.359, "Si87": 2.514}, "bond_angles_degrees": [100, 101, 106], "iao_charge": -0.02, "Si 2p shift, eV": {"HSE06": 0.11, "r²SCAN": -0.02, "PBEsol": -0.03}, "parts_of_PBEsol's_shift_eV": {"initial_state": 0.37, "final_state": -0.4}, "change_eV": {"HSE06": 0.12, "r²SCAN": 0.0, "PBEsol": -0.01}, "parts_of_PBEsol's_change_eV": {"initial_state": 0.4, "final_state": -0.41}, "size_check_eV": 0.02}, {"atom": "Ge106", "which": "3.9 Å from the defect's centre", "place": "2.0 Å into the Si₀.₇₅Ge₀.₂₅ from interface 1", "bonds_angstrom": {"Si117": 2.386, "Si94": 2.404, "Si96": 2.408, "Si113": 2.408}, "iao_charge": -0.09, "Ge 2p shift, eV": {"HSE06": -0.07, "r²SCAN": -0.09, "PBEsol": -0.09}, "parts_of_PBEsol's_shift_eV": {"initial_state": -0.05, "final_state": -0.04}, "change_eV": {"HSE06": -0.09, "r²SCAN": -0.11, "PBEsol": -0.11}, "parts_of_PBEsol's_change_eV": {"initial_state": -0.05, "final_state": -0.06}, "size_check_eV": -0.02}], "near_atoms_angstrom": {"Si96": [0.41, -1.35, 1.46], "Si71": [-1.33, -0.47, -1.47], "Si92": [-0.47, 1.37, 1.47], "Si77": [1.4, 0.46, -1.46], "Ge86": [1.11, -3.34, 0.05], "Si90": [-1.18, 3.33, 0.08], "Ge89": [-3.34, -1.2, -0.06], "Si87": [3.36, 1.14, -0.05], "Si69": [-2.38, 1.2, -2.78], "Si109": [-2.38, 1.16, 2.81], "Si62": [1.18, 2.37, -2.81], "Si102": [1.21, 2.38, 2.8], "Ge106": [2.4, -1.19, 2.79], "Si61": [-1.17, -2.41, -2.8], "Si66": [2.4, -1.19, -2.82], "Si101": [-1.21, -2.44, 2.79], "Ge72": [0.58, 4.16, -1.34]}, "PBEsol's initial-state changes of the near atoms' lines, with no hole, eV": {"Si96 2p": 0.44, "Si71 2p": 0.43, "Si92 2p": 0.42, "Si77 2p": 0.4, "Ge86 2p": 0.13, "Si90 2p": 0.31, "Ge89 2p": 0.12, "Si87 2p": 0.32, "Si69 2p": -0.05, "Si109 2p": -0.07, "Si62 2p": -0.07, "Si102 2p": -0.06, "Ge106 2p": -0.05, "Si61 2p": -0.06, "Si66 2p": -0.07, "Si101 2p": -0.05, "Ge72 2p": -0.02}}, {"charge": "−1", "net_spin_moment_mu_B": 1, "hirshfeld_spins_in_dft's_HSE06": {"Si92": 0.22, "Si96": 0.21}, "Fermi levels at which our DFT code's HSE06 has it lowest of the charges that stayed at the defect, in eV over the valence edge of Si₀.₇₅Ge₀.₂₅ where that layer comes nearest, in a gap of 0.91 eV": [0.61, 0.61], "place": "4.8 Å into the Si₀.₇₅Ge₀.₂₅ from interface 1", "atoms_with_a_hole": [{"atom": "Si77", "which": "2.0 Å from the defect's centre", "place": "6.3 Å into the Si₀.₇₅Ge₀.₂₅ from interface 1", "bonds_angstrom": {"Si62": 2.366, "Si66": 2.37, "Si87": 2.524}, "bond_angles_degrees": [99, 99, 105], "iao_charge": 0.02, "Si 2p shift, eV": {"PBEsol": -0.2}, "parts_of_PBEsol's_shift_eV": {"initial_state": 0.22, "final_state": -0.42}, "change_eV": {"PBEsol": -0.18}, "parts_of_PBEsol's_change_eV": {"initial_state": 0.25, "final_state": -0.43}, "size_check_eV": 0.01}, {"atom": "Ge106", "which": "3.8 Å from the defect's centre", "place": "2.1 Å into the Si₀.₇₅Ge₀.₂₅ from interface 1", "bonds_angstrom": {"Si117": 2.397, "Si113": 2.401, "Si94": 2.404, "Si96": 2.408}, "iao_charge": -0.08, "Ge 2p shift, eV": {"HSE06": -0.4, "r²SCAN": -0.39, "PBEsol": -0.35}, "parts_of_PBEsol's_shift_eV": {"initial_state": -0.31, "final_state": -0.04}, "change_eV": {"HSE06": -0.43, "r²SCAN": -0.42, "PBEsol": -0.37}, "parts_of_PBEsol's_change_eV": {"initial_state": -0.32, "final_state": -0.05}, "size_check_eV": -0.02}], "near_atoms_angstrom": {"Si71": [-1.27, -0.44, -1.41], "Si77": [1.34, 0.43, -1.42], "Si96": [0.45, -1.5, 1.34], "Si92": [-0.52, 1.53, 1.35], "Ge89": [-3.31, -1.17, -0.04], "Si87": [3.34, 1.11, -0.03], "Ge86": [1.15, -3.48, 0.07], "Si90": [-1.23, 3.46, 0.1], "Si69": [-2.36, 1.2, -2.75], "Si62": [1.16, 2.36, -2.78], "Si61": [-1.15, -2.39, -2.77], "Si109": [-2.36, 1.21, 2.77], "Si102": [1.16, 2.39, 2.77], "Ge106": [2.38, -1.23, 2.76], "Si66": [2.39, -1.2, -2.79], "Si101": [-1.16, -2.46, 2.76], "Ge72": [0.57, 4.17, -1.33]}, "PBEsol's initial-state changes of the near atoms' lines, with no hole, eV": {"Si71 2p": 0.3, "Si77 2p": 0.25, "Si96 2p": -0.32, "Si92 2p": -0.35, "Ge89 2p": -0.09, "Si87 2p": 0.12, "Ge86 2p": -0.23, "Si90 2p": -0.13, "Si69 2p": -0.23, "Si62 2p": -0.25, "Si61 2p": -0.23, "Si109 2p": -0.32, "Si102 2p": -0.32, "Ge106 2p": -0.32, "Si66 2p": -0.25, "Si101 2p": -0.33, "Ge72 2p": -0.21}}, {"charge": "−2", "net_spin_moment_mu_B": 0, "Fermi levels at which our DFT code's HSE06 has it lowest of the charges that stayed at the defect, in eV over the valence edge of Si₀.₇₅Ge₀.₂₅ where that layer comes nearest, in a gap of 0.91 eV": [0.62, 0.91], "place": "4.8 Å into the Si₀.₇₅Ge₀.₂₅ from interface 1", "new_bonds_angstrom": {"Si71–Si96": 2.53, "Si77–Si96": 2.6, "Si92–Si96": 2.57}, "broken_bonds_angstrom": {"Si96–Si101": 2.72, "Si96–Ge106": 2.81}, "atoms_with_a_hole": [{"atom": "Si77", "which": "2.1 Å from the defect's centre", "place": "6.0 Å into the Si₀.₇₅Ge₀.₂₅ from interface 1", "bonds_angstrom": {"Si66": 2.361, "Si87": 2.367, "Si62": 2.419, "Si96": 2.602}, "iao_charge": -0.08, "Si 2p shift, eV": {"HSE06": -0.78, "r²SCAN": -0.77, "PBEsol": -0.64}, "parts_of_PBEsol's_shift_eV": {"initial_state": -0.47, "final_state": -0.17}, "change_eV": {"HSE06": -0.77, "r²SCAN": -0.75, "PBEsol": -0.63}, "parts_of_PBEsol's_change_eV": {"initial_state": -0.44, "final_state": -0.19}, "size_check_eV": -0.01}, {"atom": "Ge106", "which": "3.5 Å from the defect's centre", "place": "2.3 Å into the Si₀.₇₅Ge₀.₂₅ from interface 1", "bonds_angstrom": {"Si117": 2.413, "Si94": 2.414, "Si113": 2.477}, "bond_angles_degrees": [100, 101, 105], "iao_charge": -0.22, "Ge 2p shift, eV": {"HSE06": -1.05, "r²SCAN": -1.03, "PBEsol": -0.9}, "parts_of_PBEsol's_shift_eV": {"initial_state": -0.77, "final_state": -0.13}, "change_eV": {"HSE06": -1.08, "r²SCAN": -1.06, "PBEsol": -0.92}, "parts_of_PBEsol's_change_eV": {"initial_state": -0.78, "final_state": -0.14}, "size_check_eV": -0.05}], "near_atoms_angstrom": {"Si96": [0.19, -0.8, 0.58], "Si77": [1.74, 0.36, -1.15], "Si92": [-0.5, 1.52, 1.43], "Si71": [-1.62, -0.75, -1.19], "Ge86": [1.05, -3.3, 0.01], "Si101": [-1.12, -2.24, 2.49], "Ge106": [2.19, -1.13, 2.53], "Si90": [-1.17, 3.43, 0.1], "Si62": [1.22, 2.22, -2.62], "Si69": [-2.34, 1.07, -2.61], "Si87": [3.63, 1.2, 0.0], "Si109": [-2.38, 1.22, 2.79], "Ge89": [-3.63, -1.31, -0.02], "Si66": [2.46, -1.22, -2.75], "Si102": [1.2, 2.44, 2.78], "Si61": [-1.22, -2.48, -2.74], "Ge72": [0.62, 4.13, -1.31]}, "PBEsol's initial-state changes of the near atoms' lines, with no hole, eV": {"Si96 2p": 0.4, "Si77 2p": -0.44, "Si92 2p": -0.44, "Si71 2p": -0.44, "Ge86 2p": -0.63, "Si101 2p": -0.43, "Ge106 2p": -0.78, "Si90 2p": -0.22, "Si62 2p": -0.24, "Si69 2p": -0.22, "Si87 2p": -0.45, "Si109 2p": -0.52, "Ge89 2p": -0.46, "Si66 2p": -0.49, "Si102 2p": -0.5, "Si61 2p": -0.48, "Ge72 2p": -0.36}}], "agreement_of_the_functionals_on_the_changes": {"margin": 0.1, "all methods": {"on_each_atom's_sign": {"agree": 3, "disagree": 0, "too_close_to_tell": 2}, "on_each_pair's_order": {"agree": 9, "disagree": 0, "too_close_to_tell": 1}}, "HSE06 against PBEsol": {"on_each_atom's_sign": {"agree": 3, "disagree": 0, "too_close_to_tell": 2}, "on_each_pair's_order": {"agree": 9, "disagree": 0, "too_close_to_tell": 1}, "mean_difference": -0.042, "mean_absolute_difference_as_percent_of_the_mean_size": 25.0, "mean_absolute_difference_in_changes_between_atoms_as_percent_of_their_mean_size": 31.6}, "r²SCAN against PBEsol": {"on_each_atom's_sign": {"agree": 4, "disagree": 0, "too_close_to_tell": 1}, "on_each_pair's_order": {"agree": 9, "disagree": 0, "too_close_to_tell": 1}, "mean_difference": -0.06, "mean_absolute_difference_as_percent_of_the_mean_size": 15.7, "mean_absolute_difference_in_changes_between_atoms_as_percent_of_their_mean_size": 17.9}}, "median minutes for one hole on 32 CPUs, with each functional starting from the last one's orbitals": {"PBEsol": 4.8, "r²SCAN": 7.8, "HSE06": 29.2}, "run_times": ["single points of the ground state in VASP, in PBEsol, then r²SCAN, then HSE06, 4 runs (239 to 240 atoms): 2,708 to 5,264 s each on 32 vCPUs (AMD EPYC, Intel Xeon).", "single points with a core hole in VASP, in PBEsol, then r²SCAN, then HSE06, 11 runs (239 to 240 atoms): 1,613 to 4,909 s each on 32 vCPUs (AMD EPYC, Intel Xeon).", "single points with a core hole in VASP, in PBEsol, then r²SCAN (239 atoms): 989 s on 32 vCPUs (AMD EPYC)."]}